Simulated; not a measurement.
{"formula": "Zr6PdAs2", "space_group": "P-62m", "property": "relaxed structure and formation energy", "method": {"name": "r²SCAN", "program": "dft", "known_error": "On compounds other than oxides and halides in our tests, it missed measured formation enthalpies by 0.06 eV per atom and volumes by 1.6% on average. Its competing phases and elements may have used any of our builds. Put on one zero, their energies agreed within 0.13 meV per atom in nine of ten, but about one magnetic run in fifty ended in another state."}, "notes": ["A learned potential took the relaxation's first steps, and DFT finished it. No distortion of lower symmetry was looked for, except any that an order of spins or orbitals brings, so the crystal may be unstable against one.", "The hull is built from a list of measured and predicted phases of these elements, in the same method. Most of those were relaxed by a learned potential and then loosely by DFT, which in a few left the potential's cell as it was.", "In our tests the cohesive energies of 22 transition metals missed by 0.4 eV per atom on average, and a compound carries its elements' errors in proportion.", "The states at the Fermi level are averaged over about 0.1 eV.", "A label such as Zr1 counts that element's sites, in the structure's order.", "Our list of phases has no other structure of this formula, so none was compared."], "values": {"formation_energy_eV_per_atom": -0.831, "energy_above_hull_meV_per_atom": 40, "cohesive_energy_eV_per_atom": 5.72, "band_gap_eV": 0.0, "states_at_fermi_level_per_eV_per_atom": 0.73, "unenhanced_sommerfeld_coefficient_mJ_per_K2_per_mol_of_atoms": 1.71, "density_g_per_cm3": 7.36, "volume_Å3_per_atom": 20.15, "magnetic_order": "none", "dimensions_of_bonding": 3, "is_polar": false, "nearest_neighbours_Å": {"Zr–Pd": 2.68, "Zr–As": 2.85}, "neighbours": {"Zr1": "4 As at 2.92 Å, 8 Zr (2 at 3.08, 4 at 3.30 and 2 at 3.66 Å) and 1 Pd at 3.13 Å", "Zr2": "2 Pd at 2.68 Å, 2 As at 2.85 Å and 10 Zr at 3.08 to 3.66 Å", "Pd": "9 Zr (6 at 2.68 and 3 at 3.13 Å)", "As": "9 Zr (3 at 2.85 and 6 at 2.92 Å)"}, "shortest_distances_of_other_pairs_Å": {"Pd–Pd": 3.66}, "lowest_mixture_of_other_formulas": [{"formula": "Zr3As", "space_group": "P4_2/n", "share_of_atoms": 0.533, "formation_energy_eV_per_atom": -0.834, "structure_is_from": "the Materials Project"}, {"formula": "Zr7As4", "space_group": "C2/m", "share_of_atoms": 0.244, "formation_energy_eV_per_atom": -1.126, "structure_is_from": "the Materials Project"}, {"formula": "ZrPd", "space_group": "Cmcm", "share_of_atoms": 0.222, "formation_energy_eV_per_atom": -0.68, "structure_is_from": "the Materials Project"}], "energy_above_that_mixture_meV_per_atom": 40}, "structure": {"cell": {"a": 7.56, "c": 3.664}, "sites": [["Zr", "3f", 0.4146, 0, 0], ["Zr", "3g", 0.742, 0, 0.5], ["Pd", "1a", 0, 0, 0], ["As", "2d", "1/3", "2/3", 0.5]], "relaxed_in": "r²SCAN", "before_relaxation": {"source": "a calculated one from the Open Quantum Materials Database", "space_group": "P-62m", "cell": {"a": 7.583, "c": 3.66}, "sites": [["Zr", "3f", 0.4143, 0, 0], ["Zr", "3g", 0.74, 0, 0.5], ["Pd", "1a", 0, 0, 0], ["As", "2d", "1/3", "2/3", 0.5]]}}, "notes_on_the_results": {"notes": ["Through its 4 As, Zr1 shares edges with 8 Zr, and corners with 16 Zr (Zr–As–Zr 70 to 141°). Through its 2 As, Zr2 shares edges with 2 Zr, and corners with 12 Zr (Zr–As–Zr 70 to 141°). That count leaves out Pd.", "The formation energy is relative to ω-Zr (lower in r²SCAN than its usual form), fcc Pd (ferromagnetic in r²SCAN, unlike the real metal; the moments lower that metal by about 10 meV per Pd atom) and black As (not its usual form).", "No lower state came from starting with parallel or opposed spins."]}, "run_times": {"relaxation_and_ground_state": ["The learned potential PET-MAD, first guess at the structure, which DFT may not use (9 atoms): 14 s on 4 vCPUs (Intel Xeon).", "r²SCAN single point, 14 runs (9 atoms): from 15 s (360 k-points, light settings) to 46 s (250 k-points, spin-polarised, light settings) on 4 vCPUs (AMD EPYC), summing to 6.2 min.", "r²SCAN single point, 3 runs (18 atoms, spin-polarised, light settings): from 11 s (5×5×5 k-mesh) to 40 s (180 k-points) on 16 vCPUs (AMD EPYC), summing to 71 s.", "r²SCAN relaxation (9 atoms, 250 k-points, 4 steps): 20 s on 4 vCPUs (AMD EPYC).", "r²SCAN single point with band energies (9 atoms, 297 k-points, bands at 132 k-points): 15 s on 16 vCPUs (AMD EPYC).", "Together these used 50 vCPU-minutes."]}}